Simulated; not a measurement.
{"series": "Guests making the same hops into vacancies of amorphous Ti₄₂Si₈N₅₀: hop 1, between sites of Ti", "what_changes": "the guest", "about": "These values are gathered from the members' own records, and the series may have further members that aren't given here. A pair of members is compared in the methods that have both. The methods disagree on it if two put it in opposite orders, each by more than any stated margin, and it's otherwise too close to tell if one is within that margin. Signs are counted likewise. A percentage is null where the mean size is within the margin. Agreement between methods doesn't show that they're right.", "quantities": [{"quantity": "the energy of putting the guest on that site, against both elements, in eV", "methods_and_checks": ["Plane-wave PAW DFT, on paths that a learned potential proposed, in cells of 100 to 120 atoms that learned potentials quenched. The other methods are single points on them, and PBEsol's and RPBE's are scaled to their own volumes. This sort of host hasn't been checked. In metallic glasses, changes between guests in the main method's mean activation over the host's own atom missed those in measured activation energies of diffusion by 105% of their size. Sites differ, and one guest's barriers in one host scatter by a median 60% of their mean."], "members": [{"member": "Li", "r²SCAN": 0.24, "PBEsol": 0.68, "RPBE": 0.18}, {"member": "Be", "r²SCAN": 1.04, "PBEsol": 1.21, "RPBE": 0.97}, {"member": "B", "r²SCAN": 3.06, "PBEsol": 2.99, "RPBE": 2.79}, {"member": "Na", "r²SCAN": 1.39, "PBEsol": 1.98, "RPBE": 1.48}, {"member": "Mg", "r²SCAN": 0.52, "PBEsol": 0.88, "RPBE": 0.56}, {"member": "Al", "r²SCAN": 0.71, "PBEsol": 0.9, "RPBE": 0.75}, {"member": "Si", "r²SCAN": 2.17, "PBEsol": 2.09, "RPBE": 2.11}, {"member": "P", "r²SCAN": 5.02, "PBEsol": 4.66, "RPBE": 4.66}, {"member": "K", "r²SCAN": 2.71, "PBEsol": 3.03, "RPBE": 2.97}, {"member": "V", "r²SCAN": 1.02, "PBEsol": 1.33, "RPBE": 1.15}, {"member": "Cr"}, {"member": "Mn"}, {"member": "Fe"}, {"member": "Co"}, {"member": "Ni"}, {"member": "Cu", "r²SCAN": 2.33, "PBEsol": 2.58, "RPBE": 2.24}, {"member": "Zn", "r²SCAN": 2.21, "PBEsol": 2.47, "RPBE": 2.21}, {"member": "Ga", "r²SCAN": 2.72, "PBEsol": 2.78, "RPBE": 2.68}, {"member": "Ge", "PBEsol": 4.25, "RPBE": 4.27}, {"member": "Y", "r²SCAN": 0.03, "PBEsol": 0.2, "RPBE": 0.08}, {"member": "Zr", "r²SCAN": 0.23, "PBEsol": 0.21, "RPBE": 0.18}, {"member": "Nb", "r²SCAN": 1.37, "PBEsol": 1.3, "RPBE": 1.27}, {"member": "Mo", "r²SCAN": 2.61, "PBEsol": 2.49, "RPBE": 2.44}, {"member": "Ru", "r²SCAN": 2.76, "PBEsol": 2.98, "RPBE": 2.62}, {"member": "Rh", "r²SCAN": 2.33, "PBEsol": 2.58, "RPBE": 2.2}, {"member": "Pd", "r²SCAN": 2.25, "PBEsol": 2.6, "RPBE": 2.21}, {"member": "Ag", "r²SCAN": 3.43, "PBEsol": 3.7, "RPBE": 3.34}, {"member": "In", "r²SCAN": 4.01, "PBEsol": 4.17, "RPBE": 4.04}, {"member": "Sn", "PBEsol": 5.16, "RPBE": 5.06}, {"member": "Sb", "note": "With no vacancy beside it, the guest slid 1.0 Å off the site.", "r²SCAN": 4.45, "PBEsol": 4.41, "RPBE": 4.29}, {"member": "Hf", "r²SCAN": 0.21, "PBEsol": 0.21, "RPBE": 0.2}, {"member": "Ta", "r²SCAN": 1.55, "PBEsol": 1.43, "RPBE": 1.43}, {"member": "W", "r²SCAN": 3.16, "PBEsol": 2.94, "RPBE": 2.93}, {"member": "Re", "r²SCAN": 3.87, "PBEsol": 3.7, "RPBE": 3.64}, {"member": "Pt", "note": "With no vacancy beside it, the guest slid 1.1 Å off the site.", "r²SCAN": 2.49, "PBEsol": 2.91, "RPBE": 2.49}, {"member": "Au", "r²SCAN": 3.75, "PBEsol": 4.03, "RPBE": 3.66}, {"member": "Bi", "r²SCAN": 5.06, "PBEsol": 4.97, "RPBE": 4.89}]}, {"quantity": "the guest's binding to the vacancy, positive where they attract, in eV", "methods_and_checks": ["Plane-wave PAW DFT, on paths that a learned potential proposed, in cells of 100 to 120 atoms that learned potentials quenched. The other methods are single points on them, and PBEsol's and RPBE's are scaled to their own volumes. This sort of host hasn't been checked. In metallic glasses, changes between guests in the main method's mean activation over the host's own atom missed those in measured activation energies of diffusion by 105% of their size. Sites differ, and one guest's barriers in one host scatter by a median 60% of their mean."], "members": [{"member": "Li", "PBEsol": -0.21, "RPBE": -0.26}, {"member": "Be", "r²SCAN": 0.14, "PBEsol": 0.19, "RPBE": 0.24}, {"member": "B", "note": "The pair falls from its start with hardly any barrier, so that is no resting place."}, {"member": "Na", "r²SCAN": -0.22, "PBEsol": 0.08, "RPBE": -0.11}, {"member": "Mg", "r²SCAN": -0.04, "PBEsol": 0.11, "RPBE": 0.03}, {"member": "Al", "r²SCAN": 0.29, "PBEsol": 0.38, "RPBE": 0.29}, {"member": "Si", "r²SCAN": 0.56, "PBEsol": 0.76}, {"member": "P", "note": "Its record lists a doubt.", "r²SCAN": 2.4, "PBEsol": 2.16, "RPBE": 2.03}, {"member": "K", "note": "Its record lists a doubt.", "r²SCAN": 0.26, "PBEsol": 0.55, "RPBE": 0.28}, {"member": "V", "r²SCAN": -0.1, "PBEsol": -0.07, "RPBE": -0.09}, {"member": "Cr"}, {"member": "Mn"}, {"member": "Fe"}, {"member": "Co"}, {"member": "Ni"}, {"member": "Cu", "r²SCAN": -0.19, "PBEsol": -0.04, "RPBE": -0.1}, {"member": "Zn", "r²SCAN": 0.03, "PBEsol": 0.18, "RPBE": 0.09}, {"member": "Ga", "r²SCAN": 0.31, "PBEsol": 0.42, "RPBE": 0.32}, {"member": "Ge", "PBEsol": 0.71, "RPBE": 0.58}, {"member": "Y", "r²SCAN": 0.27, "PBEsol": 0.46, "RPBE": 0.26}, {"member": "Zr", "r²SCAN": 0.15, "PBEsol": 0.14, "RPBE": 0.12}, {"member": "Nb", "r²SCAN": -0.05, "PBEsol": 0.08, "RPBE": -0.02}, {"member": "Mo", "r²SCAN": -0.07, "PBEsol": 0.08, "RPBE": -0.03}, {"member": "Ru", "r²SCAN": -0.21, "PBEsol": -0.05, "RPBE": -0.17}, {"member": "Rh", "r²SCAN": -0.22, "PBEsol": -0.02, "RPBE": -0.18}, {"member": "Pd", "r²SCAN": -0.46, "PBEsol": -0.13, "RPBE": -0.25}, {"member": "Ag", "r²SCAN": -0.14, "PBEsol": 0.11, "RPBE": 0.01}, {"member": "In", "r²SCAN": 0.6, "PBEsol": 0.86, "RPBE": 0.58}, {"member": "Sn", "r²SCAN": 0.94, "RPBE": 0.99}, {"member": "Sb", "note": "Its record lists a doubt.", "r²SCAN": 0.39, "PBEsol": 0.78, "RPBE": 0.32}, {"member": "Hf", "r²SCAN": 0.22, "PBEsol": 0.2, "RPBE": 0.19}, {"member": "Ta", "r²SCAN": 0.07, "PBEsol": 0.09, "RPBE": 0.09}, {"member": "W", "r²SCAN": 0.06, "PBEsol": 0.21, "RPBE": 0.09}, {"member": "Re", "r²SCAN": 0.29, "PBEsol": 0.25}, {"member": "Pt", "note": "Its record lists a doubt.", "r²SCAN": -0.6, "PBEsol": -0.19}, {"member": "Au", "note": "The guest's places with and without the vacancy are 1.4 Å apart, so the difference between two sites might count as binding."}, {"member": "Bi", "note": "Its record lists a doubt.", "r²SCAN": 0.54, "PBEsol": 0.82, "RPBE": 0.51}]}, {"quantity": "the hop's barrier, in eV", "methods_and_checks": ["Plane-wave PAW DFT, on paths that a learned potential proposed, in cells of 100 to 120 atoms that learned potentials quenched. The other methods are single points on them, and PBEsol's and RPBE's are scaled to their own volumes. This sort of host hasn't been checked. In metallic glasses, changes between guests in the main method's mean activation over the host's own atom missed those in measured activation energies of diffusion by 105% of their size. Sites differ, and one guest's barriers in one host scatter by a median 60% of their mean."], "members": [{"member": "Li", "PBEsol": 0.33, "RPBE": 0.31}, {"member": "Be", "r²SCAN": 0.5, "PBEsol": 0.51, "RPBE": 0.43}, {"member": "B", "note": "Its record lists a doubt.", "r²SCAN": 0.4, "PBEsol": 0.48, "RPBE": 0.25}, {"member": "Na", "r²SCAN": 0.56, "PBEsol": 0.55, "RPBE": 0.47}, {"member": "Mg", "r²SCAN": 0.76, "PBEsol": 0.74, "RPBE": 0.68}, {"member": "Al", "PBEsol": 1.01, "RPBE": 0.92}, {"member": "Si", "PBEsol": 1.51, "RPBE": 1.39}, {"member": "P", "note": "Its record lists a doubt.", "r²SCAN": 0.93, "PBEsol": 0.96, "RPBE": 0.7}, {"member": "K", "note": "From both sites the guest relaxed to within 1 Å of one place, so it makes no hop between them."}, {"member": "Ti", "r²SCAN": 1.4, "PBEsol": 1.41, "RPBE": 1.25}, {"member": "V", "r²SCAN": 1.08, "PBEsol": 1.18, "RPBE": 0.98}, {"member": "Cr"}, {"member": "Mn"}, {"member": "Fe"}, {"member": "Co"}, {"member": "Ni"}, {"member": "Cu", "PBEsol": 0.33, "RPBE": 0.18}, {"member": "Zn", "r²SCAN": 0.52, "PBEsol": 0.46, "RPBE": 0.39}, {"member": "Ga", "PBEsol": 0.7, "RPBE": 0.58}, {"member": "Ge", "PBEsol": 0.34, "RPBE": 0.14}, {"member": "Y", "r²SCAN": 0.56, "PBEsol": 0.62, "RPBE": 0.52}, {"member": "Zr", "r²SCAN": 1.01, "PBEsol": 0.94, "RPBE": 1.01}, {"member": "Nb", "r²SCAN": 1.59, "PBEsol": 1.74, "RPBE": 1.47}, {"member": "Mo", "r²SCAN": 1.46, "PBEsol": 1.64, "RPBE": 1.31}, {"member": "Ru", "r²SCAN": 0.96, "PBEsol": 0.94, "RPBE": 0.81}, {"member": "Rh", "r²SCAN": 0.76, "PBEsol": 0.95, "RPBE": 0.7}, {"member": "Pd", "r²SCAN": 0.46, "PBEsol": 0.49, "RPBE": 0.42}, {"member": "Ag", "PBEsol": 0.33, "RPBE": 0.33}, {"member": "In", "r²SCAN": 0.64, "PBEsol": 0.65, "RPBE": 0.52}, {"member": "Sn", "r²SCAN": 0.28, "PBEsol": 0.32, "RPBE": 0.23}, {"member": "Sb", "note": "Its record lists a doubt.", "r²SCAN": 0.84, "PBEsol": 0.74, "RPBE": 0.67}, {"member": "Hf", "r²SCAN": 1.19, "RPBE": 1.14}, {"member": "Ta", "r²SCAN": 1.75, "PBEsol": 1.81, "RPBE": 1.61}, {"member": "W", "r²SCAN": 1.62, "PBEsol": 1.8, "RPBE": 1.44}, {"member": "Re", "r²SCAN": 1.23, "PBEsol": 1.25, "RPBE": 1.14}, {"member": "Pt", "note": "Its record lists a doubt.", "r²SCAN": 0.25, "PBEsol": 0.24, "RPBE": 0.26}, {"member": "Au", "r²SCAN": 0.52, "PBEsol": 0.44, "RPBE": 0.42}, {"member": "Bi", "note": "Its record lists a doubt.", "r²SCAN": 0.92, "PBEsol": 0.89, "RPBE": 0.76}]}, {"quantity": "the energy of forming the vacancy beside the guest and making the hop, over that for the host's own atom, in eV", "methods_and_checks": ["Plane-wave PAW DFT, on paths that a learned potential proposed, in cells of 100 to 120 atoms that learned potentials quenched. The other methods are single points on them, and PBEsol's and RPBE's are scaled to their own volumes. This sort of host hasn't been checked. In metallic glasses, changes between guests in the main method's mean activation over the host's own atom missed those in measured activation energies of diffusion by 105% of their size. Sites differ, and one guest's barriers in one host scatter by a median 60% of their mean."], "members": [{"member": "Li", "r²SCAN": -0.65, "PBEsol": -0.88, "RPBE": -0.67}, {"member": "Be", "r²SCAN": -1.04, "PBEsol": -1.09, "RPBE": -1.05}, {"member": "B", "note": "The pair falls from its start with hardly any barrier, so that is no resting place."}, {"member": "Na", "r²SCAN": -0.62, "PBEsol": -0.95, "RPBE": -0.66}, {"member": "Mg", "r²SCAN": -0.6, "PBEsol": -0.78}, {"member": "Al", "PBEsol": -0.79, "RPBE": -0.62}, {"member": "Si", "PBEsol": -0.67, "RPBE": -0.44}, {"member": "P", "note": "Its record lists a doubt.", "r²SCAN": -2.86, "PBEsol": -2.61, "RPBE": -2.58}, {"member": "K", "note": "From both sites the guest relaxed to within 1 Å of one place, so it makes no hop between them."}, {"member": "V", "r²SCAN": -0.22, "PBEsol": -0.16, "RPBE": -0.18}, {"member": "Cr"}, {"member": "Mn"}, {"member": "Fe"}, {"member": "Co"}, {"member": "Ni"}, {"member": "Cu", "PBEsol": -1.04, "RPBE": -0.96}, {"member": "Zn", "r²SCAN": -0.9, "PBEsol": -1.13, "RPBE": -0.95}, {"member": "Ga", "PBEsol": -1.14, "RPBE": -0.98}, {"member": "Ge", "PBEsol": -1.78, "RPBE": -1.69}, {"member": "Y", "PBEsol": -1.25, "RPBE": -0.99}, {"member": "Zr", "r²SCAN": -0.53, "PBEsol": -0.62, "RPBE": -0.36}, {"member": "Nb", "r²SCAN": 0.24, "PBEsol": 0.25, "RPBE": 0.23}, {"member": "Mo", "r²SCAN": 0.14, "PBEsol": 0.15, "RPBE": 0.09}, {"member": "Ru", "r²SCAN": -0.22, "PBEsol": -0.42, "RPBE": -0.27}, {"member": "Rh", "r²SCAN": -0.42, "PBEsol": -0.44}, {"member": "Pd", "r²SCAN": -0.47, "PBEsol": -0.79, "RPBE": -0.58}, {"member": "Ag", "r²SCAN": -0.88, "PBEsol": -1.19, "RPBE": -0.93}, {"member": "In", "r²SCAN": -1.35, "PBEsol": -1.62, "RPBE": -1.31}, {"member": "Sn", "r²SCAN": -2.06, "PBEsol": -2.2, "RPBE": -2.0}, {"member": "Sb", "note": "Its record lists a doubt.", "r²SCAN": -0.94, "PBEsol": -1.45, "RPBE": -0.9}, {"member": "Hf", "r²SCAN": -0.42, "PBEsol": -0.52}, {"member": "Ta", "r²SCAN": 0.29, "RPBE": 0.27}, {"member": "W", "r²SCAN": 0.16, "PBEsol": 0.17, "RPBE": 0.1}, {"member": "Re", "r²SCAN": -0.46, "PBEsol": -0.42, "RPBE": -0.41}, {"member": "Pt", "note": "Its record lists a doubt.", "r²SCAN": -0.54, "PBEsol": -0.99, "RPBE": -0.62}, {"member": "Au", "note": "The guest's places with and without the vacancy are 1.4 Å apart, so the difference between two sites might count as binding."}, {"member": "Bi", "note": "Its record lists a doubt.", "r²SCAN": -1.01, "PBEsol": -1.35, "RPBE": -1.0}]}]}